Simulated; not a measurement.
{"formula": "CaY5", "space_group": "P-62m", "property": "plasma frequency and Fermi velocity", "method": {"name": "r²SCAN", "program": "The DFT code and BoltzTraP2 26.3.1", "known_error": "In our tests on 28 metals, its plasma frequencies missed the measured ones by 13% in the median and were mostly too high, most of all in the magnets Fe and FeSn, at 1.7 and 2.6 times the measured."}, "notes": ["BoltzTraP2 interpolated the bands from 473 irreducible k-points. The sums over the Fermi surface are at 300 K, without spin–orbit coupling. The plasma frequency is Drude's, unscreened. All electrons are taken to have one mean free path λ, which isn't calculated. Correlations that make electrons heavier are left out.", "These are the figures of the magnetic order that is given, and can change much with that order.", "The remaining notes are on the crystal's structure and ground state.", "r²SCAN can give a metal moments that are too large, or that the real one lacks, and can choose the wrong order."], "caution": "The crystal's structure or ground state is in some doubt; see the notes after the results.", "values": {"plasma_frequency_eV": 1.65, "rms_fermi_velocity_1e5_m_per_s": 2.31, "resistivity_times_mean_free_path_1e-16_ohm_m2": 45.3, "lowest_plasma_frequency_eV": 1.04, "highest_plasma_frequency_eV": 1.88, "resistivity_times_mean_free_path_along_best_axis_1e-16_ohm_m2": 35.9, "resistivity_times_mean_free_path_along_worst_axis_1e-16_ohm_m2": 95.2}, "structure": {"cell": {"a": 6.361, "c": 5.902}, "sites": [["Ca", "1a", 0, 0, 0], ["Y", "2c", "1/3", "2/3", 0], ["Y", "3g", 0.336, 0, 0.5]], "relaxed_in": "r²SCAN", "starting_structure": "a calculated one from the Alexandria database"}, "ground_state": {"method": "r²SCAN", "program": "dft", "energy_above_hull_meV_per_atom": 39, "magnetic_order": "antiferromagnetic"}, "notes_on_the_results": {"notes": ["The plasma frequency is 1.88 eV in the ab plane and 1.04 along c, with a root mean square of 1.65. On their own k-mesh, these sums have 0.67 states per eV and atom at the Fermi level.", "The resistivity times λ is 35.9 × 10⁻¹⁶ Ω m² in the ab plane and 95.2 along c, with a harmonic mean of 45.3.", "The remaining notes are on the crystal's structure and ground state.", "In its magnetic order, a distortion shifts atoms by up to 0.02 Å, which is averaged out in the structure that is given."]}, "run_times": {"this_property": ["r²SCAN single point with band energies, 7 runs (12 atoms, 320 k-points, spin-polarised): from 45 s (bands at 35 k-points) to 2.3 min (bands at 473 k-points) on 16 vCPUs (Intel Xeon), summing to 11 min.", "BoltzTraP2, band interpolation and Boltzmann transport, 4 runs (12 atoms, 18 bands): from 3 s (35 irreducible k-points) to 4 s (473 irreducible k-points) on 4 vCPUs (AMD EPYC), summing to 14 s.", "Together these used 3.0 vCPU-hours."]}}